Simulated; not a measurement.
{"material": "amorphous SiO₂/largely crystalline HfO₂ with an oxide layer of 75% Tm and 25% C", "family": "dipole layers between amorphous silica and largely crystalline hafnia", "design": {"dopant": "Tm", "codopant": "C", "share": 25}, "added_cations_1e14_per_cm2": {"C": 1.81, "Tm": 5.44}, "method": "Learned potentials made this structure. NEP89 quenched the two films, and PET-MAD relaxed them, and then, with every mass set to 25 u, melted the middle of the stack at 5000 K, held it at 3200 K for 4.5 ps, cooled it to 1400 K in 9 ps and then to 100 K, and relaxed it. r²SCAN in our DFT code at 500 eV (PAW, Γ point, dipole correction) then relaxed it for up to 12 steps, towards 0.12 eV/Å. Atoms tagged 0 stayed where the potentials put them, and those tagged 2 moved as one body. The undoped stacks' and crystalline oxides' values were calculated beforehand in our DFT code, with the same PAW files. A threshold shift is the vacuum step of a blank, which is the same stack with a layer of HfO₂, less this stack's. The learned potential is poor for open 4f shells, so it melted Lu in place of Tm, and only the DFT relaxation tells the two apart. There Tm is trivalent, with its 4f electrons held in the core, so their levels are left out of the gap. In trials with C alone, no chain of bonds joined the silica to the hafnia in 12 of 16 cells. The shift of such a cell is that of two separate faces with the oxide between them, and not of a bonded gate stack. About half of the carbon was free CO₂.", "check_against_measurements": "This method missed its check: for six elements, differences between mean shifts were 0.32 V off, where 0.25 was allowed and predicting no change gives 0.44. That supports a large change's direction, and not its size. The other quantities are unchecked. No measured shift was compared for C. No measured shift was compared for Tm.", "limits": "There is no silicon channel, gate metal or fixed charge, and the layer was put at the interface by hand. The potentials have no explicit long-range electrostatics. PET-MAD's energies favour large dipoles more than r²SCAN's do, so it probably exaggerates differences between layers. The slab's free faces can set its gap. The melt's height is fixed by an assumed volume for each oxide, which the added thickness mostly repeats.", "note": "This is one small glass. Its step scatters from glass to glass by 0.6 to 1.2 V, depending on the layer, so only the mean of many is a prediction. A state's shares are as our DFT code divides it among the atoms, and another division would give other shares.", "caution": "Some of these results are doubtful; see the notes after them.", "zero_of_the_shifts": "The blank only adds HfO₂ to HfO₂, which should shift nothing, yet its vacuum step lies 0.26 ± 0.05 V from that of the stack with no layer, for an unknown cause. So the zero of these shifts is unsure by about that much, and those from the blank were mostly more negative than the measured ones.", "threshold_shift_of_all_cells_V": {"mean": -0.318, "standard_error": 0.092, "cells": 124, "mean_from_the_stack_with_no_layer": -0.047}, "r2SCAN": {"vacuum_step_hafnia_less_silica_eV": -1.256, "slab_gap_eV": 4.421, "highest_filled_state_shares": {"Si": 0.03, "O": 0.96, "Hf": 0.0, "Tm": 0.01, "C": 0.0}, "lowest_empty_state_shares": {"Si": 0.0, "O": 0.4, "Hf": 0.6, "Tm": 0.0, "C": 0.0}, "threshold_shift_V": -0.718, "largest_force_left_eV_per_angstrom": 8.834, "dopants": {"C": {"effective_coordination_number": 2.92, "oxygen_bond_angstrom": 1.299, "share_of_its_oxygens_on_Si": 0.17, "share_of_its_oxygens_on_Hf": 0.17}, "Tm": {"effective_coordination_number": 5.37, "oxygen_bond_angstrom": 2.214, "share_of_its_oxygens_on_Si": 0.54, "share_of_its_oxygens_on_Hf": 0.46}}, "Si_O_Si_bridges": 38, "oxygens_on_one_Si": 20, "O_O_bonds": 0}, "structure_from_the_learned_potentials": {"cell_angstrom": [10.5, 10.5, 29.0], "elements": "Si Si O O O Si O Si Si O O Si O O Si O O O O O O Si O O Si Si Si Si O O O Si O O O O Si O Si O O O O O Si O O O Si O O Si O Si O O Si O O O Si O Si O O O O O Si O Si O O O O Hf O Hf O Hf O O Hf O Hf Hf O O Hf O O O Hf O Hf O Hf O O O Hf O Hf O Hf Hf O Hf O O O O O O O O O O O O Hf O O O O Hf Hf O O Hf O O O Hf Hf Hf O Hf O O Hf O O O O O O O Tm O O O C Tm Tm O C O Tm Tm O O Tm O O", "tags": "011011000100011110110110101111011001110111111100100100111010000011000100212111112222122221121212211111221112212111212121221212121222212221112211111111111111111111111", "positions_angstrom": [[5.265, 9.789, 6.079], [7.586, 5.781, 9.216], [9.084, 7.253, 20.07], [4.364, 3.748, 6.484], [8.639, 4.998, 10.284], [1.493, 3.15, 12.192], [2.082, 4.79, 7.135], [4.171, 7.804, 8.093], [0.012, 1.104, 6.806], [3.119, 9.786, 11.881], [4.382, 6.175, 7.812], [0.307, 8.926, 5.815], [2.952, 1.602, 7.289], [1.952, 0.602, 16.275], [9.733, 9.149, 10.789], [5.127, 1.748, 12.552], [9.656, 2.456, 10.215], [5.263, 8.869, 7.457], [1.388, 1.518, 11.938], [2.065, 8.574, 17.322], [6.665, 4.502, 8.605], [5.045, 7.971, 15.184], [1.794, 2.932, 9.021], [0.81, 10.486, 5.918], [0.795, 7.862, 16.429], [8.231, 9.89, 6.052], [2.417, 8.558, 18.932], [3.461, 8.15, 11.296], [4.8, 3.97, 13.657], [0.741, 9.698, 10.935], [0.596, 0.721, 8.304], [8.49, 1.443, 10.615], [10.093, 1.308, 15.654], [3.448, 6.298, 5.443], [4.139, 8.991, 5.153], [6.218, 8.38, 14.166], [1.958, 0.202, 11.195], [7.173, 2.096, 10.024], [2.056, 1.378, 8.622], [3.77, 8.98, 14.706], [9.528, 8.102, 9.593], [0.442, 4.862, 18.447], [6.857, 6.844, 10.153], [4.903, 8.118, 12.0], [9.937, 4.058, 10.125], [3.024, 3.482, 11.834], [1.498, 8.148, 5.024], [10.365, 4.466, 8.611], [0.402, 0.161, 16.418], [6.758, 9.815, 5.393], [2.825, 8.132, 7.234], [6.129, 3.242, 9.515], [8.307, 6.558, 7.904], [2.994, 7.885, 5.626], [3.764, 8.063, 9.664], [2.732, 0.599, 9.823], [4.58, 3.231, 12.195], [8.932, 0.849, 6.443], [9.39, 8.305, 12.146], [9.318, 9.075, 5.125], [3.603, 5.219, 6.704], [0.397, 2.699, 6.696], [4.455, 2.186, 7.091], [5.073, 0.924, 6.254], [5.371, 3.77, 10.857], [0.561, 4.191, 11.306], [5.297, 2.321, 8.49], [10.45, 8.149, 7.233], [1.056, 3.74, 7.804], [4.577, 6.479, 15.381], [9.045, 8.014, 8.062], [8.076, 9.159, 7.484], [2.126, 5.786, 23.917], [3.883, 7.891, 18.859], [9.121, 5.786, 23.913], [3.776, 10.313, 16.259], [8.946, 2.013, 19.597], [3.931, 6.114, 19.914], [9.541, 5.463, 13.54], [7.392, 0.742, 19.918], [9.115, 2.976, 23.973], [2.12, 0.535, 23.923], [0.372, 1.827, 23.551], [0.376, 0.574, 21.967], [9.287, 3.697, 18.396], [9.128, 9.665, 22.453], [9.126, 0.537, 23.924], [0.372, 3.3, 22.164], [3.874, 7.075, 23.549], [9.35, 3.921, 16.437], [5.711, 7.2, 20.18], [5.623, 8.225, 23.976], [7.363, 6.063, 19.819], [5.619, 0.535, 23.909], [2.11, 3.537, 18.582], [7.381, 0.568, 21.966], [2.124, 4.413, 22.445], [9.138, 4.712, 20.306], [2.236, 4.744, 20.305], [2.156, 9.869, 19.91], [5.474, 3.643, 18.387], [5.615, 9.997, 20.356], [9.119, 4.411, 22.447], [7.359, 5.822, 21.967], [0.221, 6.15, 19.902], [3.942, 0.993, 19.796], [5.277, 8.726, 16.632], [5.616, 4.415, 22.449], [2.126, 2.978, 23.974], [7.276, 7.407, 18.245], [2.124, 8.228, 23.975], [2.064, 1.93, 20.051], [4.23, 10.334, 18.233], [5.85, 2.02, 19.639], [7.378, 8.546, 22.164], [0.45, 2.384, 18.167], [5.619, 5.783, 23.927], [9.196, 10.024, 20.309], [3.861, 0.566, 21.962], [0.053, 9.196, 15.78], [5.624, 9.657, 22.446], [5.616, 2.976, 23.974], [1.842, 7.326, 19.838], [3.874, 8.542, 22.156], [7.303, 10.092, 18.328], [3.868, 1.826, 23.543], [0.38, 3.123, 15.565], [3.87, 3.29, 22.148], [5.506, 4.704, 20.257], [7.373, 7.075, 23.551], [0.376, 8.546, 22.154], [0.378, 5.823, 21.962], [7.366, 3.296, 22.154], [0.275, 0.942, 19.705], [0.376, 7.079, 23.545], [2.125, 9.664, 22.447], [3.878, 5.819, 21.965], [5.756, 8.708, 18.637], [10.413, 7.314, 17.673], [3.799, 2.428, 18.329], [7.369, 1.829, 23.545], [9.128, 8.226, 23.976], [3.894, 5.006, 18.186], [10.486, 10.36, 18.004], [5.559, 3.544, 16.363], [8.373, 1.388, 12.292], [7.276, 0.674, 14.059], [7.389, 5.822, 13.12], [6.991, 7.626, 12.135], [4.823, 0.97, 15.14], [1.131, 6.971, 15.148], [2.068, 3.767, 16.45], [7.575, 0.501, 12.853], [3.892, 4.609, 15.56], [6.27, 2.617, 14.547], [2.22, 7.3, 11.879], [8.314, 5.042, 13.526], [7.05, 10.061, 12.168], [5.002, 10.131, 13.244], [8.994, 8.7, 18.482], [8.019, 3.859, 13.92], [8.841, 10.422, 10.27], [0.494, 7.011, 13.115], [7.364, 4.488, 18.431], [1.123, 3.426, 13.731]]}, "structure_after_r2SCAN": {"cell_angstrom": [10.5, 10.5, 29.0], "elements": "Si Si O O O Si O Si Si O O Si O O Si O O O O O O Si O O Si Si Si Si O O O Si O O O O Si O Si O O O O O Si O O O Si O O Si O Si O O Si O O O Si O Si O O O O O Si O Si O O O O Hf O Hf O Hf O O Hf O Hf Hf O O Hf O O O Hf O Hf O Hf O O O Hf O Hf O Hf Hf O Hf O O O O O O O O O O O O Hf O O O O Hf Hf O O Hf O O O Hf Hf Hf O Hf O O Hf O O O O O O O Tm O O O C Tm Tm O C O Tm Tm O O Tm O O", "tags": "011011000100011110110110101111011001110111111100100100111010000011000100212111112222122221121212211111221112212111212121221212121222212221112211111111111111111111111", "positions_angstrom": [[5.265, 9.789, 6.079], [7.6, 5.767, 9.222], [8.84, 7.859, 19.852], [4.364, 3.748, 6.484], [8.655, 4.979, 10.286], [1.672, 3.244, 12.111], [2.082, 4.79, 7.135], [4.171, 7.804, 8.093], [0.012, 1.104, 6.806], [3.116, 9.797, 11.835], [4.382, 6.175, 7.812], [0.307, 8.926, 5.815], [2.952, 1.602, 7.289], [1.754, 0.871, 15.958], [9.751, 9.18, 10.752], [5.172, 1.775, 12.385], [9.713, 2.456, 10.263], [5.263, 8.869, 7.457], [1.458, 1.588, 12.004], [1.842, 9.0, 17.146], [6.665, 4.502, 8.605], [4.767, 8.067, 15.068], [1.784, 2.929, 9.018], [0.81, 10.486, 5.918], [0.513, 8.358, 16.314], [8.231, 9.89, 6.052], [2.199, 9.096, 18.777], [3.442, 8.171, 11.278], [4.78, 4.042, 13.427], [0.732, 9.772, 10.952], [0.596, 0.721, 8.304], [8.525, 1.443, 10.598], [9.962, 1.883, 15.422], [3.448, 6.298, 5.443], [4.139, 8.991, 5.153], [6.057, 8.373, 14.14], [1.96, 0.261, 11.213], [7.235, 2.076, 9.937], [2.056, 1.378, 8.622], [3.595, 9.145, 14.498], [9.569, 8.107, 9.581], [0.227, 5.402, 18.254], [6.889, 6.826, 10.189], [4.907, 8.121, 11.916], [9.965, 4.057, 10.128], [3.131, 3.46, 11.446], [1.498, 8.148, 5.024], [10.365, 4.466, 8.611], [0.177, 0.694, 16.227], [6.758, 9.815, 5.393], [2.825, 8.132, 7.234], [6.19, 3.222, 9.464], [8.307, 6.558, 7.904], [2.994, 7.885, 5.626], [3.708, 8.07, 9.644], [2.736, 0.636, 9.837], [4.635, 3.247, 12.009], [8.932, 0.849, 6.443], [9.397, 8.343, 12.109], [9.318, 9.075, 5.125], [3.603, 5.219, 6.704], [0.397, 2.699, 6.696], [4.455, 2.186, 7.091], [5.073, 0.924, 6.254], [5.529, 3.845, 10.793], [0.579, 4.24, 11.323], [5.297, 2.321, 8.49], [10.45, 8.149, 7.233], [1.056, 3.74, 7.804], [4.191, 6.589, 15.126], [9.045, 8.014, 8.062], [8.076, 9.159, 7.484], [1.919, 6.398, 23.677], [3.667, 8.462, 18.746], [8.915, 6.398, 23.673], [3.532, 10.526, 16.013], [8.693, 2.578, 19.404], [3.72, 6.636, 19.682], [9.95, 4.948, 13.924], [7.158, 1.299, 19.678], [8.908, 3.589, 23.733], [1.914, 1.148, 23.683], [0.166, 2.44, 23.311], [0.17, 1.186, 21.727], [9.084, 4.237, 18.214], [8.921, 10.277, 22.213], [8.92, 1.149, 23.684], [0.165, 3.912, 21.924], [3.667, 7.688, 23.309], [9.065, 4.404, 16.297], [5.532, 7.767, 19.938], [5.416, 8.838, 23.736], [7.16, 6.617, 19.567], [5.412, 1.147, 23.669], [1.881, 4.085, 18.384], [7.175, 1.181, 21.726], [1.918, 5.025, 22.205], [8.914, 5.314, 20.08], [2.041, 5.314, 20.087], [1.968, 10.435, 19.708], [5.246, 4.19, 18.12], [5.4, 10.569, 20.11], [8.912, 5.023, 22.207], [7.153, 6.434, 21.727], [-0.025, 6.746, 19.658], [3.734, 1.531, 19.506], [4.932, 8.87, 16.497], [5.41, 5.028, 22.209], [1.919, 3.59, 23.734], [7.1, 7.955, 17.986], [1.917, 8.84, 23.735], [1.881, 2.481, 19.856], [4.017, 10.824, 17.948], [5.638, 2.575, 19.352], [7.171, 9.158, 21.924], [0.232, 2.925, 18.039], [5.412, 6.396, 23.687], [8.957, 10.608, 20.07], [3.655, 1.179, 21.722], [-0.319, 9.679, 15.766], [5.418, 10.269, 22.206], [5.409, 3.588, 23.734], [1.614, 7.894, 19.69], [3.668, 9.154, 21.916], [7.066, 10.652, 18.065], [3.662, 2.438, 23.303], [0.082, 3.798, 15.174], [3.664, 3.902, 21.908], [5.308, 5.273, 20.033], [7.166, 7.687, 23.311], [0.17, 9.158, 21.914], [0.171, 6.435, 21.722], [7.159, 3.908, 21.914], [0.055, 1.545, 19.517], [0.17, 7.692, 23.305], [1.918, 10.276, 22.207], [3.671, 6.431, 21.725], [5.554, 9.213, 18.413], [10.205, 7.808, 17.592], [3.552, 2.959, 18.076], [7.162, 2.442, 23.305], [8.922, 8.838, 23.736], [3.67, 5.522, 17.984], [10.325, 10.942, 17.826], [5.311, 3.822, 16.135], [8.357, 1.385, 12.271], [7.164, 0.727, 14.009], [8.12, 6.089, 13.156], [7.004, 7.691, 12.154], [4.669, 1.126, 14.926], [0.729, 7.44, 15.018], [1.704, 4.3, 16.249], [7.544, 0.513, 12.834], [3.559, 4.672, 15.158], [6.121, 2.693, 14.497], [2.201, 7.326, 11.893], [8.59, 4.963, 13.642], [7.08, 10.026, 12.159], [4.979, 10.198, 13.134], [8.78, 9.299, 18.244], [7.934, 3.884, 13.826], [8.845, 10.426, 10.223], [0.413, 6.996, 13.001], [7.133, 5.029, 18.198], [1.705, 3.748, 13.662]]}, "notes_on_the_results": {"known_limit": "Where our DFT code holds a lanthanide's 4f shell in the core, it uses pslibrary's PAW files with an added f projector. That projector was set by agreement with VASP, so a repeat in VASP isn't wholly independent. "}, "run_times": ["melt and quench of 2 cells with the learned potential PET-MAD, 64 runs (165 atoms): 2,733 to 6,020 s each on 4 vCPUs (AMD EPYC).", "r²SCAN relaxation in our DFT code, 126 runs (165 atoms): 150 to 1,183 s each on 16 vCPUs (AMD EPYC, Intel Xeon).", "HSE06 single point in our DFT code, 4 runs (165 atoms): 540 to 1,807 s each on 16 vCPUs (AMD EPYC, Intel Xeon)."]}